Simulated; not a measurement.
{"formula": "MgNiPdO4", "space_group": "Imma", "property": "orbital make-up of the electronic states", "method": {"name": "r²SCAN+U (U = 2.4 eV on Ni), with Löwdin's projections of the states", "program": "our DFT code", "known_error": "In our tests on eleven compounds of Cr to Ni, VASP's U, which acts on other orbitals than our DFT code's, gave the d states 1 to 9 points more of the valence edge, in one made the lowest empty state another band's, and moved the d states' centre up by up to 0.4 eV and the anion's p down by up to 0.6 in the five where those were compared, while another choice of orbitals often changes a share by 10 to 60% of itself."}, "notes": ["Our DFT code projects the states on free atoms' orbitals, made orthogonal by Löwdin's method, and our own script averages over energy, so counts and shares are approximate.", "A shell's centre is the mean energy of the middle 80% of its filled states, over all its element's atoms, and its marks are the means around their 10% and 90% points. Its count includes its share of the bonds, so a formally empty shell has one too.", "What a shell has below the lowest energy that is counted, as in the 2s bands of N, O and F, is left out, so its count can be short.", "Energies are from the valence-band top, and states are counted down to −12 eV. A shell may have gaps between its marks, so its centre is a mean and needn't be a level. Weight in a distant band can pull a mark far out, and the centre too.", "The U lowers the filled states of the shell that it acts on and raises the empty ones, so these figures depend on its size.", "The shares of the highest filled and the lowest empty state are means over any states that are degenerate with them. Those within 0.3 eV can differ, since a flatter band nearby can outweigh that state.", "The rest of the states lies in shells that aren't named, such as most elements' outer s, or in no orbital, as between the atoms. Most metals' empty p shells aren't projected on, so their neighbours' counts and shares take in part of that weight.", "The remaining notes are on the crystal's structure and ground state.", "In our tests on oxides of divalent Mn or Ni, the gap in r²SCAN with a U was mostly too narrow, by up to 1.8 eV.", "r²SCAN+U can choose the wrong magnetic order, or give one to a crystal that really has none."], "caution": "The crystal's structure or ground state is in some doubt; see the notes after the results.", "structure": {"cell": {"a": 5.896, "b": 6.024, "c": 8.585}, "sites": [["Mg", "4e", 0, 0.25, 0.6405], ["Ni", "4c", 0.25, 0.25, 0.25], ["Pd", "4a", 0, 0, 0], ["O", "8h", 0, 0.0179, 0.2331], ["O", "8i", 0.2276, 0.25, 0.0038]], "relaxed_in": "r²SCAN+U (U = 2.4 eV on Ni)", "starting_structure": "a calculated one from the Alexandria database"}, "values": {"filled_shells": {"Ni 3d": {"electrons_per_atom": 8.2, "centre_eV": -2.95, "lower_mark_eV": -5.7, "upper_mark_eV": -1.3}, "Pd 4d": {"electrons_per_atom": 7.9, "centre_eV": -4.79, "lower_mark_eV": -7.2, "upper_mark_eV": -2.0}, "O 2p": {"electrons_per_atom": 5.1, "centre_eV": -4.03, "lower_mark_eV": -6.8, "upper_mark_eV": -1.5}}, "shares_within_0.3_eV_of_the_valence_band_top_percent": {"O 2p": 70, "Ni 3d": 23, "Pd 4d": 5, "the rest": 2}, "shares_within_0.3_eV_of_the_conduction_band_bottom_percent": {"Pd 4d": 47, "O 2p": 40, "Ni 3d": 1, "the rest": 12}, "shares_of_the_highest_filled_state_percent": {"O 2p": 72, "Ni 3d": 23, "Pd 4d": 4, "the rest": 1}, "shares_of_the_lowest_empty_state_percent": {"Pd 4d": 47, "O 2p": 37, "Ni 3d": 2, "the rest": 13}}, "ground_state": {"method": "r²SCAN+U", "program": "our DFT code", "energy_above_hull_meV_per_atom": 10, "magnetic_order": "antiferromagnetic"}, "notes_on_the_results": {"notes": ["The remaining notes are on the crystal's structure and ground state.", "The electrons with a U may settle in several states, and this is the lowest that a search found in this cell."]}, "run_times": {"this_property": ["Our DFT code, r²SCAN+U single point with density of states (28 atoms, 100 k-points, 630-point k-mesh for the density of states, spin-polarised): 2.1 min on 16 vCPUs (AMD EPYC)."]}}